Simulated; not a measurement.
{"material": "amorphous Si₉₂B₈ oxynitride with 92% N", "nominal_atomic_percent": {"B": 3.42, "N": 52.73, "O": 4.58, "Si": 39.27}, "how_its_cells_were_made": "The learned potential PET-MAD-S 1.6 cooled 6 melts of about 100 atoms (starting temperature 4000 to 4400 K) at 110 to 120 K/ps, with its pressure corrected to DFT's, to 45% of their starting temperature, and then to 300 K in a few ps. VASP, in r²SCAN+rVV10 without spin, then relaxed each glass's atoms and volume at 0 K. Springs kept the hot anions from pairing. So fast a quench leaves more disorder than a real glass has, and the composition may really crystallise or unmix.", "cell": "Number 6 of 6. One cell's values scatter about the glass's.", "atoms_in_the_cell": {"B": 3, "N": 53, "O": 5, "Si": 40}, "structure": {"method": "A learned potential's quench, last relaxed in r²SCAN+rVV10 by our DFT code.", "cubic_cell_side_angstrom": 10.3, "positions_angstrom": {"B": [[6.63, 5.11, 9.32], [0.91, 9.25, 3.77], [9.96, 9.82, 8.04]], "N": [[8.31, 0.98, 2.94], [0.61, 0.03, 2.84], [2.3, 2.79, 0.89], [6.53, 1.26, 7.75], [0.93, 9.46, 5.17], [4.47, 8.68, 1.54], [8.71, 8.54, 3.45], [1.82, 8.15, 0.63], [7.14, 3.75, 9.09], [3.45, 8.64, 4.31], [0.95, 6.25, 9.2], [3.92, 0.11, 9.12], [2.09, 6.09, 5.2], [2.66, 0.66, 6.11], [3.79, 6.26, 3.08], [1.06, 3.35, 8.38], [0.42, 8.87, 8.77], [4.78, 6.04, 5.67], [1.68, 5.27, 1.59], [6.02, 7.77, 3.92], [0.11, 2.76, 2.4], [0.23, 0.74, 7.47], [6.87, 4.49, 6.29], [9.68, 6.77, 1.38], [7.58, 3.25, 1.66], [4.22, 1.22, 1.01], [3.16, 3.44, 6.12], [8.56, 9.96, 8.2], [6.29, 2.54, 3.86], [2.53, 8.36, 7.11], [5.71, 10.27, 2.83], [7.06, 10.11, 5.16], [4.0, 7.79, 9.12], [6.52, 9.98, 10.16], [7.27, 5.53, 0.29], [3.19, 5.23, 7.84], [9.86, 4.18, 0.13], [8.64, 3.5, 4.29], [5.29, 9.4, 7.3], [10.28, 7.14, 6.76], [9.36, 9.59, 0.71], [8.95, 5.25, 7.99], [1.1, 7.84, 3.3], [0.43, 1.9, 4.97], [5.83, 5.86, 8.38], [3.92, 6.03, 0.35], [4.48, 3.81, 2.02], [1.38, 0.77, 9.94], [8.3, 7.65, 9.19], [2.8, 1.97, 3.57], [8.69, 2.62, 6.86], [7.47, 7.25, 6.28], [6.38, 5.03, 3.58]], "O": [[4.94, 1.3, 5.48], [3.5, 2.55, 8.83], [9.12, 1.88, 9.3], [0.22, 4.44, 5.98], [9.69, 6.1, 4.23]], "Si": [[6.18, 6.03, 6.67], [2.73, 3.55, 7.85], [3.33, 5.21, 6.09], [2.56, 7.15, 3.91], [9.23, 9.96, 2.43], [3.06, 1.43, 10.0], [3.55, 7.79, 0.44], [5.94, 0.35, 6.35], [5.62, 0.16, 8.73], [8.25, 1.35, 7.93], [1.15, 7.59, 7.95], [3.5, 2.39, 2.02], [0.78, 9.47, 0.04], [3.79, 9.05, 8.06], [3.43, 1.93, 5.27], [8.12, 9.32, 9.75], [6.8, 0.87, 3.75], [7.88, 3.96, 7.55], [1.01, 6.59, 0.63], [0.91, 3.72, 1.23], [9.69, 3.11, 5.53], [5.27, 10.18, 1.17], [0.95, 0.68, 5.98], [4.85, 8.83, 3.23], [8.46, 6.66, 0.23], [8.71, 6.95, 7.53], [7.05, 3.89, 4.71], [0.44, 1.77, 8.87], [3.46, 5.2, 1.73], [8.12, 3.94, 0.23], [4.2, 6.12, 8.95], [7.4, 8.4, 4.76], [0.11, 4.76, 8.86], [5.28, 6.24, 4.0], [6.09, 3.67, 2.54], [2.59, 9.27, 5.65], [1.06, 1.66, 3.36], [9.8, 7.24, 3.08], [0.4, 5.98, 5.52], [8.74, 2.64, 2.8]]}}, "density": {"method": "The volume that VASP's r²SCAN+rVV10 gave after the learned potential's quench.", "known_error": "It was 4% from the measured density (root mean square) in 45 oxide glasses and dense films.", "g_per_cm3": 3.01}, "thermal_conductivity": {"method": "Calculated by the harmonic theory of Allen and Feldman, in r²SCAN+rVV10 without spin, by our plane-wave PAW DFT code. That relaxed the cell's atoms again at its volume, to 0.003 eV/Å, and found its force constants by perturbation theory, at 500 eV and Γ. They were interpolated to 4×4×4 wavevectors, with the long-ranged forces of the Born charges. A mode's diffusivity sums its couplings to the others by the heat flux, and we gave that sum's delta function a Gaussian's standard deviation of 1.9 meV, which is four spacings of the lower half of the modes. The modes have Bose–Einstein statistics, and the structure is frozen at every temperature. Anharmonicity, the long free paths of sound waves, any electrons' heat and a film's interfaces are left out.", "known_error": "It usually reads low, and it failed its check on films. For about 55 bulk oxide glasses at room temperature, it gave a median 0.8 of the measured value, and 0.65 to 1.1 for eight in ten. About a quarter of those were measured as diffusivities, which we multiplied by our own heat capacities. For 19 oxide and nitride films the median was 0.8 too, but that range was 0.5 to 1.6, and it predicted the changes between one laboratory's films no better than assuming none. In–Zn and In–Ga–Zn oxides read 0.45 to 0.75, and no oxide of Hf or Zr could be checked. Other temperatures are nearly unchecked, and the cold values can be much lower still, as Si₃N₄'s was at 100 K.", "cautions": ["Some of these results are doubtful; see the notes after them."], "at_300_k_w_per_m_k": 1.5, "along_x_y_and_z_at_300_k_w_per_m_k": [1.44, 1.49, 1.56], "by_temperature_w_per_m_k": {"100 K": 0.523, "150 K": 0.868, "200 K": 1.14, "250 K": 1.34, "300 K": 1.5, "400 K": 1.7, "500 K": 1.83, "600 K": 1.91}, "notes_on_the_results": {"cautions": ["In this cell, halving or doubling the Gaussian changes the value at 100 K by 20%."]}}, "dielectric_response": {"method": "Perturbation theory in r²SCAN+rVV10 by our DFT code, on a shifted 2×2×2 mesh, with the ions' part from the harmonic modes at Γ. One soft mode can dominate that part in a cell.", "known_error": "These weren't themselves checked against measurements. In 356 oxide cells both constants were a median 2% above those of a method in VASP, whose static constant erred by about 25% against measured oxides. That one was 1.6 to 1.8 times too high for five of nine films with much La or Zr, and only 0.4 to 0.6 of the four highest measured constants, those of Nb₂O₅, SrTa₂O₆, LaLuO₃ and a bismuth borate.", "electronic_dielectric_constant": 3.99, "static_dielectric_constant": 8.0, "mean_born_charges_e": {"B": 2.03, "N": -2.42, "O": -2.03, "Si": 3.3}}, "run_times": ["r²SCAN+rVV10 relaxation, perturbation theory with a field and Allen–Feldman sums in our DFT code (101 atoms): 396 s on 16 vCPUs (AMD EPYC)."]}